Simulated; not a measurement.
{"formula": "C9H11FN6O2", "space_group": "P-1", "property": "electric field gradients and quadrupole couplings", "method": {"name": "r²SCAN+rVV10", "program": "dft", "known_error": "In our tests on 74 crystals, 83 quadrupole couplings of various elements lay typically 10% from the measured ones, and within 25% four times in five, though small ones can be far off."}, "notes": ["The gradients are for atoms at rest. Vzz is the tensor's principal value of largest size. A coupling is the size of eQVzz/h, for the isotope's tabulated quadrupole moment Q (Stone, IAEA, INDC(NDS)-0833, 2021). A site's number counts its element's sites in the structure's order.", "Our tests had no ²H, and no ¹⁴N in a molecule. Where water or a CH₃, NH₃ or NH₄ group turns, a measured coupling is an average, and can be far smaller.", "The remaining notes are on the crystal's structure and ground state.", "In a crystal of molecules, the gap in r²SCAN+rVV10 was typically 35 to 45% narrower than by G₀W₀ in our tests."], "caution": "Some of these results are doubtful; see the notes after them.", "values": {"sites": {"C1": {"Vzz_1e21_V_per_m2": 4.7, "asymmetry": 0.3}, "C2": {"Vzz_1e21_V_per_m2": 2.92, "asymmetry": 0.26}, "C3": {"Vzz_1e21_V_per_m2": 2.39, "asymmetry": 0.73}, "C4": {"Vzz_1e21_V_per_m2": -2.59, "asymmetry": 0.62}, "C5": {"Vzz_1e21_V_per_m2": 2.21, "asymmetry": 0.81}, "C6": {"Vzz_1e21_V_per_m2": -3.12, "asymmetry": 0.97}, "C7": {"Vzz_1e21_V_per_m2": 3.68, "asymmetry": 0.56}, "C8": {"Vzz_1e21_V_per_m2": -0.61, "asymmetry": 0.86}, "C9": {"Vzz_1e21_V_per_m2": 0.56, "asymmetry": 0.2}, "H1": {"Vzz_1e21_V_per_m2": 2.31, "asymmetry": 0.25, "isotope": "2H", "quadrupole_coupling_size_MHz": 0.16, "highest_NQR_line_MHz": 0.13}, "H2": {"Vzz_1e21_V_per_m2": 2.95, "asymmetry": 0.2, "isotope": "2H", "quadrupole_coupling_size_MHz": 0.204, "highest_NQR_line_MHz": 0.163}, "H3": {"Vzz_1e21_V_per_m2": 3.09, "asymmetry": 0.21, "isotope": "2H", "quadrupole_coupling_size_MHz": 0.213, "highest_NQR_line_MHz": 0.171}, "H4": {"Vzz_1e21_V_per_m2": 2.86, "asymmetry": 0.08, "isotope": "2H", "quadrupole_coupling_size_MHz": 0.198, "highest_NQR_line_MHz": 0.153}, "H5": {"Vzz_1e21_V_per_m2": 2.76, "asymmetry": 0.21, "isotope": "2H", "quadrupole_coupling_size_MHz": 0.191, "highest_NQR_line_MHz": 0.153}, "H6": {"Vzz_1e21_V_per_m2": 2.8, "asymmetry": 0.03, "isotope": "2H", "quadrupole_coupling_size_MHz": 0.194, "highest_NQR_line_MHz": 0.147}, "H7": {"Vzz_1e21_V_per_m2": 3.09, "asymmetry": 0.17, "isotope": "2H", "quadrupole_coupling_size_MHz": 0.214, "highest_NQR_line_MHz": 0.17}, "H8": {"Vzz_1e21_V_per_m2": 2.72, "asymmetry": 0.04, "isotope": "2H", "quadrupole_coupling_size_MHz": 0.188, "highest_NQR_line_MHz": 0.143}, "H9": {"Vzz_1e21_V_per_m2": 2.81, "asymmetry": 0.05, "isotope": "2H", "quadrupole_coupling_size_MHz": 0.194, "highest_NQR_line_MHz": 0.148}, "H10": {"Vzz_1e21_V_per_m2": 2.28, "asymmetry": 0.27, "isotope": "2H", "quadrupole_coupling_size_MHz": 0.157, "highest_NQR_line_MHz": 0.129}, "H11": {"Vzz_1e21_V_per_m2": 2.96, "asymmetry": 0.1, "isotope": "2H", "quadrupole_coupling_size_MHz": 0.204, "highest_NQR_line_MHz": 0.158}, "O1": {"Vzz_1e21_V_per_m2": 11.6, "asymmetry": 0.91, "isotope": "17O", "quadrupole_coupling_size_MHz": 7.2, "highest_NQR_line_MHz": 1.93}, "O2": {"Vzz_1e21_V_per_m2": -12.6, "asymmetry": 0.76, "isotope": "17O", "quadrupole_coupling_size_MHz": 7.81, "highest_NQR_line_MHz": 2.15}, "N1": {"Vzz_1e21_V_per_m2": -6.1, "asymmetry": 0.91, "Vzz_axis": "at 60° to its shortest bond (to C)", "isotope": "14N", "quadrupole_coupling_size_MHz": 3.02, "highest_NQR_line_MHz": 2.95}, "N2": {"Vzz_1e21_V_per_m2": -7.39, "asymmetry": 0.4, "Vzz_axis": "at 86° to the line to its nearest atom, an H", "isotope": "14N", "quadrupole_coupling_size_MHz": 3.65, "highest_NQR_line_MHz": 3.11}, "N3": {"Vzz_1e21_V_per_m2": -5.45, "asymmetry": 0.56, "Vzz_axis": "at 89° to the line to its nearest atom, an H", "isotope": "14N", "quadrupole_coupling_size_MHz": 2.69, "highest_NQR_line_MHz": 2.4}, "N4": {"Vzz_1e21_V_per_m2": -6.16, "asymmetry": 0.8, "Vzz_axis": "at 60° to its shortest bond (to C)", "isotope": "14N", "quadrupole_coupling_size_MHz": 3.04, "highest_NQR_line_MHz": 2.89}, "N5": {"Vzz_1e21_V_per_m2": -5.6, "asymmetry": 0.54, "Vzz_axis": "at 89° to the line to its nearest atom, an H", "isotope": "14N", "quadrupole_coupling_size_MHz": 2.77, "highest_NQR_line_MHz": 2.45}, "N6": {"Vzz_1e21_V_per_m2": -5.64, "asymmetry": 0.65, "Vzz_axis": "at 90° to the line to its nearest atom, an H", "isotope": "14N", "quadrupole_coupling_size_MHz": 2.79, "highest_NQR_line_MHz": 2.54}, "F": {"Vzz_1e21_V_per_m2": 28.4, "asymmetry": 0.06}}}, "structure": {"cell": {"a": 4.336, "b": 10.149, "c": 12.439, "alpha": 76.25, "beta": 88.43, "gamma": 81.62}, "sites": [["C", "2i", 0.0156, 0.2048, 0.1585], ["C", "2i", 0.066, 0.8078, 0.9483], ["C", "2i", 0.0882, 0.6466, 0.3474], ["C", "2i", 0.1934, 0.2999, 0.1673], ["C", "2i", 0.2292, 0.3643, 0.9702], ["C", "2i", 0.3328, 0.842, 0.2586], ["C", "2i", 0.3608, 0.745, 0.4547], ["C", "2i", 0.4331, 0.8442, 0.3654], ["C", "2i", 0.4754, 0.7374, 0.5682], ["H", "2i", 0.0779, 0.7352, 0.178], ["H", "2i", 0.1421, 0.5136, 0.5933], ["H", "2i", 0.1803, 0.4441, 0.7393], ["H", "2i", 0.2576, 0.3178, 0.2454], ["H", "2i", 0.3024, 0.9042, 0.037], ["H", "2i", 0.2812, 0.7361, 0.6261], ["H", "2i", 0.3393, 0.9582, 0.8918], ["H", "2i", 0.3651, 0.3582, 0.4044], ["H", "2i", 0.4023, 0.1767, 0.4296], ["H", "2i", 0.4356, 0.4523, 0.0828], ["H", "2i", 0.4254, 0.0791, 0.6268], ["O", "2i", 0.3387, 0.4386, 0.8866], ["O", "2i", 0.3927, 0.9216, 0.17], ["N", "2i", 0.0436, 0.2721, 0.9612], ["N", "2i", 0.0801, 0.4495, 0.6648], ["N", "2i", 0.1545, 0.7405, 0.2555], ["N", "2i", 0.1898, 0.6459, 0.4475], ["N", "2i", 0.2524, 0.8958, 0.9588], ["N", "2i", 0.2986, 0.3791, 0.0739], ["F", "2i", 0.0956, 0.8772, 0.7519]], "relaxed_in": "r²SCAN+rVV10", "starting_structure": "a measured one from the Crystallography Open Database"}, "ground_state": {"method": "r²SCAN+rVV10", "program": "dft", "energy_above_hull_meV_per_atom": 151, "magnetic_order": "none"}, "notes_on_the_results": {"notes": ["By Löwdin's projections, N1's p orbital along the axis of Vzz holds 1.55 electrons, and the two across it 1.23 each on average; N2's p orbital along the axis of Vzz holds 1.67 electrons, and the two across it 1.29 each on average; N4's p orbital along the axis of Vzz holds 1.56 electrons, and the two across it 1.23 each on average. These counts move charge from anions to cations, so they compare only between sites with like neighbours, and to about 0.03 electron. In our tests such counts followed large changes of a gradient, but not always those of about 10%.", "Where the asymmetry is near 1, Vzz's sign and axis say little.", "The remaining notes are on the crystal's structure and ground state.", "Its volume ends 6% smaller than in the measured structure from which it began. The calculation leaves out thermal and zero-point expansion."]}, "run_times": {"this_property": ["r²SCAN+rVV10 single point with electric field gradients (58 atoms, 96 k-points): 24 s on 16 vCPUs (AMD EPYC).", "r²SCAN+rVV10 single point (58 atoms, 96 k-points): 39 s on 16 vCPUs (AMD EPYC).", "Together these used 17 vCPU-minutes."]}}